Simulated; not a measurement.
{"formula": "Ho6Mn23", "space_group": "Fm-3m", "property": "plasma frequency and Fermi velocity", "method": {"name": "r²SCAN", "program": "Our DFT code and BoltzTraP2 26.3.1", "known_error": "In our tests on 28 metals, its plasma frequencies missed the measured ones by 13% in the median and were mostly too high, most of all in the magnets Fe and FeSn, at 1.7 and 2.6 times the measured."}, "notes": ["BoltzTraP2 interpolated the bands from 22 irreducible k-points. The sums over the Fermi surface are at 300 K, without spin–orbit coupling. The plasma frequency is Drude's, unscreened. All electrons are taken to have one mean free path λ, which isn't calculated. Correlations that make electrons heavier are left out.", "These are the figures of the magnetic order that is given, and can change much with that order.", "The remaining notes are on the crystal's structure and ground state.", "Ho is calculated as trivalent, with its 4f electrons held in the core, so their moment and levels are left out. Its PAW file is pslibrary's, regenerated with an added f projector that was set by agreement with VASP.", "r²SCAN can give a metal moments that are too large, or that the real one lacks, and can choose the wrong order.", "r²SCAN's large moments on Mn made several metals' volumes over 5% too large in our tests."], "caution": "The crystal's structure or ground state is in some doubt; see the notes after the results.", "values": {"plasma_frequency_eV": 1.63, "rms_fermi_velocity_1e5_m_per_s": 2.06, "resistivity_times_mean_free_path_1e-16_ohm_m2": 42.1, "spin_polarisation_of_current_percent": 85}, "structure": {"cell": {"a": 12.677}, "sites": [["Ho", "24e", 0.296, 0, 0], ["Mn", "4a", 0, 0, 0], ["Mn", "24d", 0, 0.25, 0.25], ["Mn", "32f", 0.1197, 0.1197, 0.1197], ["Mn", "32f", 0.3224, 0.3224, 0.3224]], "relaxed_in": "r²SCAN", "starting_structure": "a measured one from the Crystallography Open Database"}, "ground_state": {"method": "r²SCAN", "program": "our DFT code", "energy_above_hull_meV_per_atom": 0, "magnetic_order_without_4f_moments": "ferrimagnetic"}, "notes_on_the_results": {"notes": ["The mean plasma frequency is 1.57 eV for the majority spin and 0.44 eV for the minority spin, which add in squares. In these sums the two spins have 0.39 and 0.03 states per eV and atom, with root-mean-square velocities of 2.06 and 2.11 × 10⁵ m/s. With one relaxation time, the current's spin polarisation is 85%, in favour of the majority spin.", "The remaining notes are on the crystal's structure and ground state.", "Its volume ends 8% larger than in the measured structure from which it began, which is beyond the usual error."]}, "run_times": {"this_property": ["Our DFT code, r²SCAN single point with band energies, 4 runs (29 atoms, 6×6×6 k-mesh, spin-polarised): from 30 s (bands at 16 k-points) to 3.5 min (bands at 160 k-points) on 16 vCPUs, summing to 7.7 min.", "BoltzTraP2, band interpolation and Boltzmann transport, 2 runs (29 atoms, 24 bands): 4 s (16 irreducible k-points) and 4 s (22 irreducible k-points) on 4 vCPUs (Intel Xeon).", "Together these used 2.1 vCPU-hours."]}}